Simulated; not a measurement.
{"film": "amorphous Ga–Zn oxide (Ga:Zn = 1:1)", "defect": "one added H", "series": "Added H atoms in amorphous Ga–Zn oxide (Ga:Zn = 1:1), from site to site", "method": "Plane-wave PAW DFT in our DFT code, at the one k-point (¼, ¼, ¼) and at the film's own fixed lattice. r²SCAN found the structures, with the middle of a smooth cutoff at 330 eV in the searches and then at 540 eV. HSE06, DD-PBE0 and HISS are single points at those structures, at 510 eV. DD-PBE0 has 1/ε∞ = 0.306 of exact exchange, by the film's calculated ε∞, and HISS is a double range-separated hybrid. An even number of electrons was relaxed without spin, and then tested for a lower magnetic state in r²SCAN, but in the hybrids only at saddles with a narrow gap. \"HSE06, relaxed\" is no single point, but has each structure converged again in HSE06. At each charge DFT relaxed starting structures about the site, and for a full shell that stayed there a learned potential proposed more. The lowest form at the site was taken, which needn't be the lowest in the cell. Where hops were searched, it then settled, step by step, into any lower minimum that it reaches with its electrons kept, either over less than 0.2 eV or, if that minimum is no hop away, by a way no higher than its lowest hop. Values are for the settled form unless they say otherwise. H was searched throughout one sphere, of radius 3.5 Å about an O, so its forms lie at different places. At +1 it's a hydroxyl. At −1 it was searched as H⁻ on metal, and separately as a hydroxyl beside two electrons that metals trap within 4.2 Å of the H, and a level takes the lower of those in each method unless it says otherwise. That second search mostly began by drawing two metals together as the O between them made way. It had no learned potential, hops or settling, so how fast its form arises is unknown, and charge 0 wasn't started from it. A hop moves an O or H by over 1.5 Å to another site, or changes what an H is bonded to. It keeps any trapped electrons at every minimum and saddle on its way, and in r²SCAN has a barrier back of at least 0.15 eV. Its barrier is r²SCAN's highest saddle over the start, with no zero-point energy or correction for images. Where it has several, those within 0.1 eV of that one were tested too, and some lower ones, as where its prefactor is large. Its rate adds the waiting time over any of them that lengthens the wait by a quarter or more in some method. An untested one may still be the slowest. A rate is along that one way, and counts no time in any minimum but the start. A hop's end may fall further. A single hop may be undone, so these aren't the activation energies of diffusion. Climbing-image nudged elastic bands (NEBs) ran towards the likeliest neighbouring minima. A saddle was sought at each hump, and any that converged was relaxed down both sides, until saddles, or NEBs with no hump, joined the two ends, or a few rounds had run. The lowest hops found are given, with each sort of end in turn. Rates are from harmonic transition-state theory with quantum modes and no thermal expansion, times Skodje and Truhlar's tunnelling factor for a parabolic barrier. A prefactor is one saddle's rate divided by exp(−barrier/kT), so it includes the zero-point energy, which the barrier leaves out. Every method's rate has r²SCAN's prefactor, in which any other mode within 15 cm⁻¹ of zero counts as 15. The modes are the whole cell's, at the lower cutoff. Structures and charges are r²SCAN's. In, Ga and Zn count as bonded to O within 2.65, 2.35 and 2.5 Å, and to H within 2.45, 2.2 and 2.25. A bond to O is broken or made if it passes that by 0.15 Å on both sides. Coordinates are in Å from the O, the vacant site, the H or the middle of two H.", "film's_making": "The film is modelled by 8 cubic, periodic and stoichiometric cells of 162 atoms, with no surface and no hydrogen of their own. A learned potential cooled each from a melt, at 10 K/ps from 1,900 to 700 K, at no pressure. r²SCAN relaxed the cells to zero pressure, though a cube keeps a shear stress of about 1 GPa, and aged them: it put a vacancy (neutral, and +2) or a proton at each O, or a hydride beside each metal atom, relaxed, undid that and relaxed again, and kept any form that was over 0.04 eV lower with no O–O or metal–metal bond. A wider search can still find lower ones. A sputtered or ALD film isn't made so, and its structure may differ.", "known_errors": "At 34 sites r²SCAN's search was repeated with twice the effort and another seed. Of their 50 lowest barriers, 37 stayed within 0.05 eV. The rest moved by a median of 24%, and three several-fold, mostly as the defect began in another form. At the full cutoff and with opposite finite differences, 12 hops' r²SCAN prefactors moved by 0.08 of a decade (root mean square; 20%), but the harmonic approximation itself wasn't tested. Converged again in cells eight times as large, in r²SCAN at the lower cutoff, 61 barriers moved by 0.10 eV (root mean square; 12% of their mean), and most where the defect rearranges the film widely. Nine more had saddles whose filled level lay over r²SCAN's conduction edge or within 0.3 eV of it, and at least four of those ionised. Even with their electrons kept at the defect, the nine fell by 25% on average (17% in HSE06 at those structures), and two by over 75%. At the same structures, 31 r²SCAN barriers differed in VASP by 0.05 eV (root mean square; 6%). Against the RPA at the same structures, 36 barriers of defects with H were on average 12% lower in r²SCAN, and 7 to 8% in HSE06 and DD-PBE0, while HISS's scattered by 12%. For 24 of bare vacancies, the root mean square difference was 5% in HSE06 and DD-PBE0, 10% in r²SCAN and 14% in HISS. ", "lab_check": "We found no measurement of single hops in a film, or of H⁻'s, so only H⁺'s long-range diffusion was tested. For H⁺ in crystalline In₂O₃, HSE06's diffusivity at 450 °C was 6 times the measured one, within our bar of 30 times, but its activation energy was 44% (0.21 eV) too high, which misses our bar of 25%. In amorphous InGaZnO₄, HSE06's diffusivity (a geometric mean of eight cells) was off from four measured ones by a factor of 12 (from the logarithms' root mean square), within the bar of 30, being about 12 times too low at 100 °C and 19 times too high at 400. Its activation energy was 54% (0.44 eV) over the slope through those four, which misses the bar of 25%, and the other methods' were 46 to 68% over. The search was widened after the first comparison, in which HSE06 had a factor of 14 and 61%. The four are from one study, by way of a later paper's figure, of films rich in H whose ratio we took to be 1:1:1, and don't lie on one line: deuterium's slope up to 200 °C is 0.89 eV, and H's from 300 °C is 1.29. In crystalline ZnO, where we set no bar as measured slopes disagree, HSE06's diffusivity at 300 °C was about 85 times two measured ones, which traps may lower. Models of films' anneals and transistors' drift that were built on like calculations have missed their tests against measurements.", "cell": {"atoms": "Ga36 Zn36 O90", "side_Å": 12.53, "film's_density_g/cm³": 5.17}, "site": "cell 2, site 102, an O that was chosen at random, apart from its cell's others", "charges": [{"charge": "+1", "start": {"hydrogen_is": "a hydroxyl", "hydrogen": [{"nearest_O_Å": 1.001, "next_O_Å": 1.71, "between_those_O_Å": 2.68, "nearest_O's_metals": "Ga at 1.88 Å (4 O), Zn at 2.07 Å (5 O), Zn at 2.27 Å (5 O)", "Bader_charge_e": 0.61}]}, "search": "41 relaxations at neighbouring places, 38 NEBs and 46 saddles", "hops": [{"hop": "the proton moves to another O", "saddles_on_the_way": 2, "H_moves_Å": [2.93], "film's_change": {"furthest_move": "O by 0.83 Å", "move_over_0.5_Å": "4 O and 2 Zn", "bonds_broken": "1 Zn–O", "bonds_made": "2 Ga–O and 2 Zn–O"}, "saddle": {"its_unstable_mode_moves_most": "H", "hydrogen": [{"nearest_O_Å": 1.217, "next_O_Å": 1.24, "between_those_O_Å": 2.45, "nearest_O's_metals": "Ga at 1.90 Å (4 O), Zn at 1.93 Å (4 O), Ga at 2.08 Å (5 O)", "Bader_charge_e": 0.61}], "atoms_within_3.5_Å_of_the_moving_H_xyz": "H 0.00 0.00 0.00; O -0.40 0.70 -0.92; O 0.28 -0.81 0.89; Ga -1.20 -1.82 0.43; Zn -0.08 2.25 0.19; O 2.12 1.03 -0.49; Ga 1.30 0.69 -2.12; Zn 2.38 -0.42 0.91; Ga -2.24 0.36 -1.25; O -2.59 -0.60 0.33; O 1.40 -1.19 -2.04; O -1.00 1.98 1.90; Zn 0.38 -1.02 2.94; Zn -2.33 0.59 2.07; O -1.08 -2.96 -0.99; Ga 0.36 -2.66 -2.11", "imaginary_wavenumber_cm⁻¹": 819}, "end": {"hydrogen_is": "a hydroxyl", "hydrogen": [{"nearest_O_Å": 0.99, "next_O_Å": 1.77, "between_those_O_Å": 2.75, "nearest_O's_metals": "Ga at 1.97 Å (4 O), Zn at 2.01 Å (5 O), Ga at 2.20 Å (5 O)", "Bader_charge_e": 0.6}]}, "end_over_the_start_eV": {"r²SCAN": 0.2, "HSE06": 0.25, "DD-PBE0": 0.32, "HISS": 0.46, "HSE06, relaxed": 0.26}, "barrier_eV": {"r²SCAN": 0.4, "HSE06": 0.45, "DD-PBE0": 0.51, "HISS": 0.6, "HSE06, relaxed": 0.45}, "barrier's_range_across_methods": {"eV": 0.2, "percent_of_their_mean": 42}, "zero-point_change_eV": -0.16, "other_saddles_that_slow_it": [{"over_r²SCAN's_highest_eV": {"r²SCAN": -0.17, "HSE06": -0.22, "DD-PBE0": -0.28, "HISS": -0.39}, "imaginary_wavenumber_cm⁻¹": 330, "zero-point_change_eV": -0.03, "prefactor_THz": {"100 °C": 15.0, "250 °C": 14.0, "400 °C": 15.0}}], "rates": {"100 °C": {"prefactor_THz": 1000.0, "log10_of_the_rate_per_second": {"r²SCAN": 9.5, "HSE06": 8.8, "DD-PBE0": 8.2, "HISS": 6.9, "HSE06, relaxed": 8.8}, "range_in_decades": 2.6, "H's_rate_over_D's": 2.7}, "250 °C": {"prefactor_THz": 310.0, "log10_of_the_rate_per_second": {"r²SCAN": 10.5, "HSE06": 10.1, "DD-PBE0": 9.6, "HISS": 8.7, "HSE06, relaxed": 10.0}, "range_in_decades": 1.8, "H's_rate_over_D's": 2.0}, "400 °C": {"prefactor_THz": 170.0, "log10_of_the_rate_per_second": {"r²SCAN": 11.1, "HSE06": 10.7, "DD-PBE0": 10.4, "HISS": 9.7, "HSE06, relaxed": 10.7}, "range_in_decades": 1.3, "H's_rate_over_D's": 1.7}}, "notes": ["Its rates, and H's over D's (in r²SCAN), count the other saddle given too, while the barrier and the prefactor beside them are those of r²SCAN's highest alone. A height over it is from single points at both saddles, as the search left them, with spin tested only at a narrow gap. Relaxed HSE06 takes HSE06's."]}, {"hop": "the proton moves to another O", "saddles_on_the_way": 2, "at_the_highest": "H turns on its O", "H_moves_Å": [3.14], "film's_change": {"furthest_move": "O by 0.50 Å", "bonds_broken": "1 Zn–O"}, "saddle": {"its_unstable_mode_moves_most": "H", "hydrogen": [{"nearest_O_Å": 0.965, "next_O_Å": 2.8, "between_those_O_Å": 3.66, "nearest_O's_metals": "Ga at 1.91 Å (4 O), Ga at 1.93 Å (4 O)", "Bader_charge_e": 0.57}], "atoms_within_3.5_Å_of_the_moving_H_xyz": "H 0.00 0.00 0.00; O -0.55 -0.29 -0.73; Zn 0.84 0.54 2.11; Ga 0.56 -1.26 -1.98; Ga -2.34 -0.66 -0.16; O 2.45 -0.09 1.35; O -1.05 0.97 2.44; O 2.26 -1.17 -1.44; O 0.98 2.48 1.41; O -1.13 2.79 -0.43; O -2.31 -1.34 1.49; Zn 3.04 0.41 -0.45; O -0.21 -3.04 0.72; O 2.27 2.06 -1.24; Zn -1.13 2.73 1.50; Zn 0.78 3.18 -0.58; O -3.31 0.87 0.09; O 0.36 -0.07 -3.41; Ga -2.59 2.04 -1.14", "imaginary_wavenumber_cm⁻¹": 261}, "end": {"hydrogen_is": "a hydroxyl", "hydrogen": [{"nearest_O_Å": 1.025, "next_O_Å": 1.59, "between_those_O_Å": 2.59, "nearest_O's_metals": "Ga at 1.92 Å (4 O), Ga at 1.93 Å (4 O)", "Bader_charge_e": 0.62}]}, "end_over_the_start_eV": {"r²SCAN": 0.13, "HSE06": 0.1, "DD-PBE0": 0.09, "HISS": 0.09, "HSE06, relaxed": 0.1}, "barrier_eV": {"r²SCAN": 0.4, "HSE06": 0.39, "DD-PBE0": 0.36, "HISS": 0.33, "HSE06, relaxed": 0.39}, "barrier's_range_across_methods": {"eV": 0.07, "percent_of_their_mean": 18}, "zero-point_change_eV": -0.01, "rates": {"100 °C": {"prefactor_THz": 10.0, "log10_of_the_rate_per_second": {"r²SCAN": 7.6, "HSE06": 7.8, "DD-PBE0": 8.1, "HISS": 8.5, "HSE06, relaxed": 7.7}, "range_in_decades": 0.9, "H's_rate_over_D's": 1.4}, "250 °C": {"prefactor_THz": 11.0, "log10_of_the_rate_per_second": {"r²SCAN": 9.2, "HSE06": 9.3, "DD-PBE0": 9.6, "HISS": 9.9, "HSE06, relaxed": 9.3}, "range_in_decades": 0.6, "H's_rate_over_D's": 1.3}, "400 °C": {"prefactor_THz": 12.0, "log10_of_the_rate_per_second": {"r²SCAN": 10.1, "HSE06": 10.2, "DD-PBE0": 10.4, "HISS": 10.6, "HSE06, relaxed": 10.2}, "range_in_decades": 0.5, "H's_rate_over_D's": 1.3}}}, {"hop": "the proton moves to another O", "saddles_on_the_way": 2, "H_moves_Å": [4.13], "film's_change": {"furthest_move": "O by 0.54 Å", "move_over_0.5_Å": "1 O", "bonds_broken": "3 Zn–O", "bonds_made": "1 Zn–O"}, "saddle": {"its_unstable_mode_moves_most": "H", "hydrogen": [{"nearest_O_Å": 1.246, "next_O_Å": 1.25, "between_those_O_Å": 2.49, "nearest_O's_metals": "Ga at 1.86 Å (4 O), Zn at 2.00 Å (5 O), Zn at 2.18 Å (5 O)", "Bader_charge_e": 0.6}], "atoms_within_3.5_Å_of_the_moving_H_xyz": "H 0.00 0.00 0.00; O 0.50 -1.11 -0.29; O -0.57 1.10 0.19; Zn -2.17 -0.05 0.51; Zn 0.44 1.63 -1.49; Zn 0.72 -1.61 1.63; Ga -0.77 -2.23 -1.07; O 1.02 0.22 2.41; O -1.46 -1.22 1.98; O -2.20 -1.09 -1.30; Zn 1.49 1.96 1.47; Zn 2.66 -1.00 -0.51; O 2.37 0.49 -1.81; O -0.06 0.54 -3.02; O 1.81 2.63 -0.39; Zn -1.41 2.63 1.32; Ga -1.81 -0.11 -2.90", "imaginary_wavenumber_cm⁻¹": 1088}, "end": {"hydrogen_is": "a hydroxyl", "hydrogen": [{"nearest_O_Å": 0.984, "next_O_Å": 1.77, "between_those_O_Å": 2.74, "nearest_O's_metals": "Zn at 2.01 Å (4 O), Zn at 2.03 Å (4 O), Zn at 2.11 Å (5 O)", "Bader_charge_e": 0.6}]}, "end_over_the_start_eV": {"r²SCAN": -0.2, "HSE06": -0.23, "DD-PBE0": -0.24, "HISS": -0.25, "HSE06, relaxed": -0.23}, "barrier_eV": {"r²SCAN": 0.42, "HSE06": 0.48, "DD-PBE0": 0.53, "HISS": 0.61, "HSE06, relaxed": 0.48}, "barrier's_range_across_methods": {"eV": 0.19, "percent_of_their_mean": 38}, "zero-point_change_eV": -0.17, "other_saddles_that_slow_it": [{"over_r²SCAN's_highest_eV": {"r²SCAN": -0.2, "HSE06": -0.25, "DD-PBE0": -0.3, "HISS": -0.41}, "imaginary_wavenumber_cm⁻¹": 330, "zero-point_change_eV": -0.03, "prefactor_THz": {"100 °C": 15.0, "250 °C": 14.0, "400 °C": 15.0}}], "rates": {"100 °C": {"prefactor_THz": 8400.0, "log10_of_the_rate_per_second": {"r²SCAN": 9.9, "HSE06": 9.3, "DD-PBE0": 8.8, "HISS": 7.6, "HSE06, relaxed": 9.3}, "range_in_decades": 2.3, "H's_rate_over_D's": 3.4}, "250 °C": {"prefactor_THz": 1700.0, "log10_of_the_rate_per_second": {"r²SCAN": 10.8, "HSE06": 10.4, "DD-PBE0": 10.1, "HISS": 9.3, "HSE06, relaxed": 10.4}, "range_in_decades": 1.5, "H's_rate_over_D's": 2.1}, "400 °C": {"prefactor_THz": 800.0, "log10_of_the_rate_per_second": {"r²SCAN": 11.3, "HSE06": 11.0, "DD-PBE0": 10.9, "HISS": 10.3, "HSE06, relaxed": 11.0}, "range_in_decades": 1.0, "H's_rate_over_D's": 1.7}}, "notes": ["Its rates, and H's over D's (in r²SCAN), count the other saddle given too, while the barrier and the prefactor beside them are those of r²SCAN's highest alone. A height over it is from single points at both saddles, as the search left them, with spin tested only at a narrow gap. Relaxed HSE06 takes HSE06's."]}], "notes": ["It also shifts to and from a neighbouring place, over less than 0.2 eV and with too low a barrier back to count as a hop."]}, {"charge": "−1", "start": {"hydrogen_is": "H on metal", "hydrogen": [{"nearest_O_Å": 2.485, "its_metals": "Zn at 1.58 Å (3 O)", "Bader_charge_e": -0.45}]}, "search": "22 relaxations at neighbouring places, 14 NEBs and 19 saddles", "ionising": "It can give electrons to the conduction band, as it becomes a hydroxyl. In r²SCAN the lowest such way found has its top 1.71 eV over the start. That is only an upper bound, and has no rate, since the band lies well over its true edge at this k-point.", "hops": [{"hop": "H moves among the metals", "saddles_on_the_way": 1, "H_moves_Å": [3.33], "film's_change": {"furthest_move": "O by 1.27 Å", "move_over_0.5_Å": "2 O and 2 Zn", "bonds_broken": "2 Ga–O and 4 Zn–O", "bonds_made": "5 Zn–O"}, "saddle": {"its_unstable_mode_moves_most": "H", "hydrogen": [{"nearest_O_Å": 2.337, "its_metals": "Ga at 1.67 Å (4 O), Zn at 2.24 Å (4 O)", "Bader_charge_e": -0.46}], "atoms_within_3.5_Å_of_the_moving_H_xyz": "H 0.00 0.00 0.00; Ga 0.94 0.84 1.10; Zn -0.59 1.73 -1.31; O -0.36 2.23 0.61; O 2.45 0.43 -0.04; O 0.15 -2.48 0.24; Ga -1.56 -2.02 -0.15; O -2.29 -0.67 -1.22; Zn 0.13 -1.91 2.09; O 1.10 -0.29 2.61; O -1.94 -1.67 1.62; O -0.15 -1.93 -2.60; Ga -1.51 -0.73 -2.90; O 1.32 2.65 -1.57; O -0.81 0.94 -3.12; Ga 3.22 -1.19 -0.38; Ga -1.73 2.42 1.81", "imaginary_wavenumber_cm⁻¹": 132}, "end": {"hydrogen_is": "H on metal", "hydrogen": [{"nearest_O_Å": 2.411, "its_metals": "Ga at 1.61 Å (4 O), Zn at 2.00 Å (4 O)", "Bader_charge_e": -0.44}]}, "end_over_the_start_eV": {"r²SCAN": 0.74, "HSE06": 0.81, "DD-PBE0": 0.84, "HISS": 0.92, "HSE06, relaxed": 0.81}, "barrier_eV": {"r²SCAN": 0.92, "HSE06": 0.96, "DD-PBE0": 0.97, "HISS": 1.02, "HSE06, relaxed": 0.97}, "barrier's_range_across_methods": {"eV": 0.1, "percent_of_their_mean": 10}, "zero-point_change_eV": -0.02, "rates": {"100 °C": {"prefactor_THz": 14.0, "log10_of_the_rate_per_second": {"r²SCAN": 0.7, "HSE06": 0.2, "DD-PBE0": 0.0, "HISS": -0.6, "HSE06, relaxed": 0.1}, "range_in_decades": 1.3, "H's_rate_over_D's": 1.2}, "250 °C": {"prefactor_THz": 13.0, "log10_of_the_rate_per_second": {"r²SCAN": 4.2, "HSE06": 3.9, "DD-PBE0": 3.7, "HISS": 3.3, "HSE06, relaxed": 3.8}, "range_in_decades": 0.9, "H's_rate_over_D's": 1.1}, "400 °C": {"prefactor_THz": 12.0, "log10_of_the_rate_per_second": {"r²SCAN": 6.2, "HSE06": 5.9, "DD-PBE0": 5.8, "HISS": 5.4, "HSE06, relaxed": 5.9}, "range_in_decades": 0.7, "H's_rate_over_D's": 1.1}}}, {"hop": "H moves among the metals", "saddles_on_the_way": 1, "H_moves_Å": [4.29], "film's_change": {"furthest_move": "O by 1.18 Å", "move_over_0.5_Å": "2 O and 1 Zn", "bonds_broken": "2 Ga–O and 2 Zn–O", "bonds_made": "2 Ga–O and 2 Zn–O"}, "saddle": {"its_unstable_mode_moves_most": "H", "hydrogen": [{"nearest_O_Å": 2.221, "its_metals": "Ga at 1.53 Å (4 O)", "Bader_charge_e": -0.37}], "atoms_within_3.5_Å_of_the_moving_H_xyz": "H 0.00 0.00 0.00; Ga 1.02 1.12 -0.21; O -2.05 0.28 0.81; Zn -1.89 -1.43 0.01; O 1.88 0.14 1.48; Ga 0.46 -0.93 2.16; O -0.49 -2.12 1.15; O -0.15 1.88 -1.64; O -1.30 -1.02 -1.95; O 2.49 0.50 -1.22; Ga -0.58 0.48 -2.75; Zn 2.82 -1.21 -0.48; O -0.57 0.18 3.17; Ga -2.76 1.78 0.18; O 1.97 2.71 0.33; Zn 0.62 -3.37 0.21", "imaginary_wavenumber_cm⁻¹": 169}, "end": {"hydrogen_is": "H on metal", "hydrogen": [{"nearest_O_Å": 2.363, "its_metals": "Ga at 1.71 Å (5 O), Zn at 1.83 Å (4 O)", "Bader_charge_e": -0.48}]}, "end_over_the_start_eV": {"r²SCAN": 0.62, "HSE06": 0.66, "DD-PBE0": 0.7, "HISS": 0.8, "HSE06, relaxed": 0.66}, "barrier_eV": {"r²SCAN": 1.03, "HSE06": 1.05, "DD-PBE0": 1.08, "HISS": 1.14, "HSE06, relaxed": 1.05}, "barrier's_range_across_methods": {"eV": 0.11, "percent_of_their_mean": 10}, "zero-point_change_eV": -0.01, "rates": {"100 °C": {"prefactor_THz": 31.0, "log10_of_the_rate_per_second": {"r²SCAN": -0.5, "HSE06": -0.7, "DD-PBE0": -1.1, "HISS": -1.9, "HSE06, relaxed": -0.8}, "range_in_decades": 1.5, "H's_rate_over_D's": 0.9}, "250 °C": {"prefactor_THz": 34.0, "log10_of_the_rate_per_second": {"r²SCAN": 3.6, "HSE06": 3.4, "DD-PBE0": 3.1, "HISS": 2.5, "HSE06, relaxed": 3.4}, "range_in_decades": 1.1, "H's_rate_over_D's": 1.0}, "400 °C": {"prefactor_THz": 36.0, "log10_of_the_rate_per_second": {"r²SCAN": 5.8, "HSE06": 5.7, "DD-PBE0": 5.5, "HISS": 5.0, "HSE06, relaxed": 5.7}, "range_in_decades": 0.8, "H's_rate_over_D's": 1.0}}}]}], "note_on_the_runs": "A run of rough relaxations has up to four, with the time of all and the steps of the longest.", "run_times": ["rough r²SCAN relaxations of a search, in our DFT code, 17 runs (163 atoms): 259 to 3,381 s each on 4 vCPUs (AMD EPYC, Intel Xeon).", "rough r²SCAN bands, with their saddles and descents, in our DFT code, 52 runs (163 atoms): 140 to 6,285 s each on 4 vCPUs (AMD EPYC, Intel Xeon).", "r²SCAN saddle search and single point, in our DFT code, 6 runs (163 atoms): 207 to 1,103 s each on 8 vCPUs (AMD EPYC, Intel Xeon).", "single points in HSE06, DD-PBE0, HISS, with the search for lower states, in our DFT code, 10 runs (163 atoms): 38 to 58 s each on one H100.", "HSE06 saddle search and single point, in our DFT code, 5 runs (163 atoms): 24 to 34 s each on one H100.", "r²SCAN relaxation and single point, in our DFT code, 5 runs (163 atoms): 307 to 472 s each on 8 vCPUs (Intel Xeon).", "HSE06 relaxation and single point, in our DFT code, 5 runs (163 atoms): 20 to 36 s each on one H100.", "the whole cell's rough r²SCAN force constants, by finite differences, in our DFT code, 8 runs (163 atoms): 165 to 205 s each on one H100.", "single points in r²SCAN, HSE06, DD-PBE0, HISS, with the search for lower states, in our DFT code, 3 runs (163 atoms): 42 to 54 s each on one H100."]}